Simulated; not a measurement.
{"material": "C2/m Nb₂Se(001) on Ccce AuSn₄(110)", "family": "joints between two conductors", "design": {"substrate": "AuSn4", "film": "Nb2Se", "fit": 1}, "method": "One abrupt interface between two stoichiometric slabs in vacuum, at 0 K, with the film strained to the substrate. Indices are on the axes of each space group's standard setting. Each crystal was relaxed beforehand in r²SCAN+rVV10 in VASP. The learned potential PET-MAD ranked its faces and endings, and with D3 chose the arrangement, and but for magnetic metals and some other magnets set the film's thinning and inner displacements and each slab's far face, which DFT holds as they are. r²SCAN+rVV10 in our DFT code (PAW, 480 eV, dipole correction) relaxed up to 6 Å on each side of the interface, and the same atoms of each slab alone, for up to three pairs of endings. The values are those of the pair with the highest work of separation less the cost of its two cuts, which is the potential's less what the bare slabs gain in DFT.", "check_against_measurements": {"summary": "The works were compared with published values for 30 pairs. The 6 pairs of solid elements, whose values rest on estimated surface energies, were 0.27 J/m² off (root mean square), but the 24 of a metal on a carbide, nitride or boride, mostly measured as liquid drops and then raised by 28% (the median by which the solid metals' calculated surface energies exceed their liquids' measured surface tensions), were 1.3 J/m² too high on average, and their differences hardly beat predicting none (1.15 against 1.26 J/m²). The work functions of 41 faces, nearly all of elements, were 0.31 eV off, and 0.11 eV too low on average. Works between other compounds, and the distance, are unchecked. About a fifth of the library was added after this comparison: most of its magnets, ordered alloys and semimetals, every crystal of over 24 atoms, and those with Pr, Nd or a noble gas.", "properties": {"work of separation": {"bar": "missed, with an error in a change of 1.18 J/m², against a bar of 0.45 and 1.44 for predicting no change", "least_change_taken_as_resolved": "1.45 J/m²"}, "contact potential": {"bar": "missed, with an error in a change of 0.41 eV, against a bar of 0.30 and 0.82 for predicting no change", "least_change_taken_as_resolved": "0.45 eV"}}}, "warnings": ["Nothing tests how far the two crystals would react in time, or whether this interface could be grown. Other faces, endings or oxygen contents can give very different values."], "caution": "Some of these results are doubtful; see the notes after them.", "substrate": {"formula": "AuSn4", "space_group": "Ccce", "lattice_lengths_A": [6.533, 11.803, 6.516], "face": "(110)", "cells_in_the_ending": 1, "outer_planes_before_relaxing": "Sn, AuSn at 1.6 Å, Sn at 1.9 Å, Sn at 2.9 Å", "on_the_relaxed_bare_face": "each element's outermost atom lies at a depth of 0.0 Å for Sn and 1.6 Å for Au", "bare_work_function_eV": 4.27}, "film": {"formula": "Nb2Se", "space_group": "C2/m", "lattice_lengths_A": [13.995, 3.426, 9.312], "face": "(001)", "cells_in_the_ending": 1, "outer_planes_before_relaxing": "NbSe, Se at 0.6 Å, Nb₂ at 2.3 Å, Nb at 2.6 Å", "on_the_relaxed_bare_face": "each element's outermost atom lies at a depth of 0.0 Å for Se and 0.2 Å for Nb", "note": "The lattice lengths are the unstrained crystal's, and the bare levels the strained film's.", "bare_work_function_eV": 3.56}, "fit": "4 cells of Nb₂Se(001) on 2 of AuSn₄(110), with [010] along [001], in 87.9 Å² and 146 atoms; the film is strained by −3.6% and −4.9% in the plane and +4.0% along its normal", "values": {"work_of_separation_J_per_m2": 1.13, "shortest_distance_across_A": 2.88, "contact_potential_eV": -0.71}, "standard_errors": {"work_of_separation_J_per_m2": 0.04, "contact_potential_eV": 0.04, "shortest_distance_across_A": 0.03}, "definitions": {"work_of_separation_J_per_m2": "The energy to part the interface into two relaxed slabs, with the film still strained.", "shortest_distance_across_A": "The shortest distance between an atom of the substrate and one of the film.", "contact_potential_eV": "The film's work function less the substrate's, on the bare faces that join.", "standard_errors": "Rough allowances for tied endings, a field in a slab, charge in r²SCAN's bands or a semimetal's gap on the k-mesh. They aren't statistical, and leave out the method's own error."}, "search": ["the learned potential PET-MAD, with D3's dispersion, relaxed 48 placings of 3 pairs of endings, and has a work of separation of 1.13 J/m² for this one", "AuSn₄ ends, before relaxing and in one cell of its face, in Sn, AuSn at 1.6 Å, Sn at 1.9 Å, Sn at 2.9 Å", "Nb₂Se ends, before relaxing and in one cell of its face, in NbSe, Se at 0.6 Å, Nb₂ at 2.3 Å, Nb at 2.6 Å"], "other_endings": ["in the same DFT with AuSn₄ ending in AuSn, Sn at 0.4 Å, Sn at 1.4 Å, Sn at 1.9 Å, which ranks 0.02 J/m² behind: contact potential −0.78 eV and work of separation 1.12 J/m², with a bare work function of 4.34 eV for AuSn₄ and Nb–Sn nearest across (its joined cell's furthest atom, of Sn, moved 1.05 Å)", "in the same DFT with AuSn₄ ending in Sn, AuSn at 1.1 Å, Sn at 1.4 Å, Sn at 2.3 Å, which ranks 0.07 J/m² behind: contact potential −0.70 eV and work of separation 1.05 J/m², with a bare work function of 4.26 eV for AuSn₄ and Nb–Sn nearest across (its joined cell's furthest atom, of Sn, moved 1.08 Å)", "another pair of endings ties with the first, in this ranking or in the potential's alone, so its values could have come first"], "bonding": "shortest distance across 2.88 Å (Nb–Au, the film's atom first); contacts within 1.17 times their covalent radii and 0.7 Å of both atoms' shortest: Nb–Au 3.4 per nm² at 2.88–3.21 Å, Nb–Sn 10.2 per nm² at 2.93–3.33 Å", "structure": {"cell_A": [[6.516, 0.0, 0.0], [0.0, 13.49, 0.0], [0.0, 0.0, 46.08]], "symbols": "Sn Sn Au Sn Sn Sn Sn Au Sn Sn Sn Sn Au Sn Sn Sn Sn Au Sn Sn Sn Sn Au Sn Sn Sn Sn Au Sn Sn Sn Sn Au Sn Sn Sn Sn Au Sn Sn Sn Sn Au Sn Sn Sn Sn Au Sn Sn Nb Se Se Nb Nb Nb Nb Nb Nb Se Se Nb Nb Se Se Nb Nb Nb Nb Nb Nb Se Se Nb Nb Se Se Nb Nb Nb Nb Nb Nb Se Se Nb Nb Se Se Nb Nb Nb Nb Nb Nb Se Se Nb Nb Se Se Nb Nb Nb Nb Nb Nb Se Se Nb Nb Se Se Nb Nb Nb Nb Nb Nb Se Se Nb Nb Se Se Nb Nb Nb Nb Nb Nb Se Se Nb Nb Se Se Nb Nb Nb Nb Nb Nb Se Se Nb", "substrate_atoms": 50, "positions_from_the_learned_potential_A": [[0.92, 0.76, 6.79], [5.18, 2.62, 7.82], [3.2, 0.75, 8.38], [5.39, 5.73, 8.25], [1.83, 5.14, 9.08], [0.99, 1.93, 9.69], [4.49, 1.45, 10.76], [6.5, 6.22, 10.99], [4.24, 4.43, 11.04], [1.1, 3.87, 12.08], [2.18, 0.42, 12.6], [5.43, 6.61, 13.59], [3.26, 4.75, 13.77], [5.43, 2.88, 13.96], [2.18, 2.33, 14.95], [0.98, 5.34, 15.47], [4.11, 5.37, 16.5], [6.0, 3.31, 16.65], [4.18, 1.27, 17.13], [1.06, 1.16, 17.45], [3.03, 5.16, 19.3], [5.66, 3.34, 19.43], [4.26, 0.84, 19.92], [5.61, 6.67, 19.84], [2.05, 2.46, 20.03], [0.92, 7.5, 6.79], [5.18, 9.36, 7.82], [3.2, 7.5, 8.38], [5.39, 12.47, 8.25], [1.83, 11.89, 9.08], [0.99, 8.68, 9.69], [4.49, 8.2, 10.76], [6.5, 12.96, 10.99], [4.24, 11.17, 11.04], [1.1, 10.62, 12.08], [2.18, 7.16, 12.6], [5.43, 13.36, 13.59], [3.26, 11.49, 13.77], [5.43, 9.62, 13.96], [2.18, 9.07, 14.95], [1.07, 12.31, 15.51], [4.16, 11.82, 16.54], [6.41, 10.03, 16.51], [4.21, 8.34, 17.2], [0.85, 7.52, 17.42], [3.13, 11.72, 19.51], [0.17, 10.41, 19.2], [4.33, 9.24, 19.96], [0.26, 13.26, 19.87], [1.9, 8.06, 20.11], [2.12, 6.55, 39.12], [3.75, 8.51, 39.29], [3.75, 4.55, 38.97], [2.12, 9.22, 37.17], [3.75, 6.92, 36.94], [2.12, 4.7, 36.82], [3.75, 9.15, 34.76], [2.12, 6.99, 34.57], [3.75, 4.71, 34.37], [2.12, 9.23, 32.7], [2.12, 5.28, 32.27], [3.75, 7.27, 32.06], [2.12, 6.25, 29.8], [3.75, 8.24, 29.59], [3.75, 4.29, 29.16], [2.12, 8.81, 27.49], [3.75, 6.54, 27.29], [2.12, 4.37, 27.11], [3.77, 8.77, 25.08], [2.13, 6.6, 24.87], [3.74, 4.31, 24.69], [2.13, 8.85, 23.12], [2.12, 4.95, 22.59], [3.76, 6.96, 22.24], [3.75, 13.29, 39.12], [5.38, 1.77, 39.29], [5.38, 11.3, 38.97], [3.75, 2.48, 37.17], [5.38, 0.18, 36.94], [3.75, 11.45, 36.82], [5.38, 2.41, 34.76], [3.75, 0.24, 34.57], [5.38, 11.46, 34.37], [3.75, 2.49, 32.7], [3.75, 12.03, 32.27], [5.38, 0.53, 32.06], [3.75, 12.99, 29.8], [5.38, 1.49, 29.59], [5.38, 11.04, 29.16], [3.75, 2.07, 27.49], [5.38, 13.28, 27.29], [3.75, 11.12, 27.11], [5.39, 2.02, 25.09], [3.75, 13.36, 24.88], [5.39, 11.07, 24.7], [3.75, 2.09, 23.09], [3.74, 11.71, 22.65], [5.38, 0.17, 22.48], [5.38, 6.55, 39.12], [0.49, 8.51, 39.29], [0.5, 4.55, 38.97], [5.38, 9.22, 37.17], [0.49, 6.92, 36.94], [5.38, 4.7, 36.82], [0.49, 9.15, 34.76], [5.38, 6.99, 34.57], [0.49, 4.71, 34.37], [5.38, 9.23, 32.7], [5.38, 5.28, 32.27], [0.49, 7.27, 32.06], [5.38, 6.25, 29.8], [0.5, 8.24, 29.59], [0.5, 4.29, 29.16], [5.38, 8.81, 27.49], [0.49, 6.54, 27.29], [5.38, 4.37, 27.1], [0.48, 8.76, 25.09], [5.37, 6.61, 24.85], [0.49, 4.33, 24.69], [5.37, 8.87, 23.0], [5.35, 4.92, 22.6], [0.48, 6.92, 22.44], [0.49, 13.29, 39.12], [2.12, 1.77, 39.29], [2.12, 11.3, 38.97], [0.5, 2.48, 37.17], [2.12, 0.18, 36.94], [0.49, 11.45, 36.82], [2.12, 2.41, 34.76], [0.49, 0.24, 34.57], [2.12, 11.46, 34.37], [0.49, 2.49, 32.7], [0.49, 12.03, 32.27], [2.12, 0.53, 32.06], [0.49, 12.99, 29.8], [2.12, 1.49, 29.59], [2.12, 11.04, 29.16], [0.5, 2.07, 27.49], [2.12, 13.28, 27.29], [0.49, 11.12, 27.11], [2.11, 2.03, 25.08], [0.51, 13.35, 24.86], [2.14, 11.05, 24.72], [0.5, 2.1, 23.03], [0.54, 11.68, 22.63], [2.14, 0.26, 22.13]], "relaxed_positions_A": [[0.92, 0.76, 6.79], [5.18, 2.62, 7.82], [3.2, 0.75, 8.38], [5.39, 5.73, 8.25], [1.83, 5.14, 9.08], [0.99, 1.93, 9.69], [4.49, 1.45, 10.76], [6.5, 6.22, 10.99], [4.24, 4.43, 11.04], [1.1, 3.87, 12.08], [2.18, 0.42, 12.6], [5.43, 6.61, 13.59], [3.26, 4.75, 13.77], [5.43, 2.88, 13.96], [2.18, 2.33, 14.95], [0.99, 5.36, 15.45], [4.14, 5.24, 16.59], [6.16, 3.25, 16.65], [4.3, 1.19, 17.05], [1.23, 1.07, 17.5], [3.14, 5.12, 19.45], [5.69, 3.26, 19.43], [4.29, 0.8, 19.88], [5.65, 6.66, 19.86], [2.04, 2.43, 20.12], [0.92, 7.5, 6.79], [5.18, 9.36, 7.82], [3.2, 7.5, 8.38], [5.39, 12.47, 8.25], [1.83, 11.89, 9.08], [0.99, 8.68, 9.69], [4.49, 8.2, 10.76], [6.5, 12.96, 10.99], [4.24, 11.17, 11.04], [1.1, 10.62, 12.08], [2.18, 7.16, 12.6], [5.43, 13.36, 13.59], [3.26, 11.49, 13.77], [5.43, 9.62, 13.96], [2.18, 9.07, 14.95], [1.1, 12.31, 15.5], [4.09, 11.71, 16.67], [6.43, 10.06, 16.53], [4.37, 8.22, 17.21], [1.0, 7.55, 17.38], [3.09, 11.71, 19.65], [0.1, 10.35, 19.25], [4.28, 9.19, 20.01], [0.29, 13.2, 19.91], [1.86, 8.0, 20.13], [2.13, 6.53, 39.17], [3.76, 8.5, 39.35], [3.76, 4.54, 39.03], [2.13, 9.21, 37.23], [3.76, 6.91, 37.0], [2.13, 4.69, 36.88], [3.76, 9.14, 34.81], [2.13, 6.97, 34.63], [3.76, 4.7, 34.43], [2.13, 9.22, 32.76], [2.13, 5.27, 32.32], [3.76, 7.26, 32.12], [2.13, 6.23, 29.86], [3.76, 8.22, 29.65], [3.76, 4.27, 29.22], [2.13, 8.8, 27.55], [3.76, 6.52, 27.35], [2.13, 4.37, 27.17], [3.77, 8.71, 25.12], [2.13, 6.55, 24.92], [3.75, 4.27, 24.77], [2.13, 8.82, 23.13], [2.12, 4.91, 22.66], [3.71, 6.91, 22.2], [3.76, 13.28, 39.17], [5.39, 1.75, 39.35], [5.39, 11.28, 39.03], [3.76, 2.46, 37.23], [5.39, 0.16, 37.0], [3.76, 11.43, 36.88], [5.39, 2.39, 34.81], [3.76, 0.23, 34.63], [5.39, 11.44, 34.43], [3.76, 2.47, 32.76], [3.76, 12.01, 32.32], [5.39, 0.51, 32.12], [3.76, 12.98, 29.86], [5.39, 1.48, 29.65], [5.39, 11.02, 29.22], [3.76, 2.05, 27.55], [5.39, 13.26, 27.35], [3.76, 11.11, 27.17], [5.4, 1.96, 25.13], [3.76, 13.31, 24.92], [5.4, 11.02, 24.78], [3.77, 2.07, 23.08], [3.77, 11.66, 22.68], [5.38, 0.12, 22.47], [5.39, 6.53, 39.17], [0.5, 8.5, 39.35], [0.5, 4.54, 39.03], [5.39, 9.21, 37.23], [0.5, 6.91, 37.0], [5.39, 4.69, 36.88], [0.5, 9.14, 34.81], [5.39, 6.97, 34.63], [0.5, 4.7, 34.43], [5.39, 9.22, 32.76], [5.39, 5.27, 32.32], [0.5, 7.26, 32.12], [5.39, 6.23, 29.86], [0.5, 8.22, 29.65], [0.5, 4.27, 29.22], [5.39, 8.8, 27.55], [0.5, 6.52, 27.35], [5.39, 4.36, 27.17], [0.49, 8.7, 25.13], [5.37, 6.54, 24.92], [0.49, 4.27, 24.77], [5.36, 8.8, 23.05], [5.35, 4.91, 22.66], [0.5, 6.87, 22.46], [0.5, 13.28, 39.17], [2.13, 1.75, 39.35], [2.13, 11.28, 39.03], [0.5, 2.46, 37.23], [2.13, 0.16, 37.0], [0.5, 11.43, 36.88], [2.13, 2.39, 34.81], [0.5, 0.23, 34.63], [2.13, 11.44, 34.43], [0.5, 2.47, 32.76], [0.5, 12.01, 32.32], [2.13, 0.51, 32.12], [0.5, 12.98, 29.86], [2.13, 1.48, 29.65], [2.13, 11.02, 29.22], [0.5, 2.05, 27.55], [2.13, 13.26, 27.35], [0.5, 11.11, 27.17], [2.13, 1.97, 25.11], [0.52, 13.3, 24.92], [2.15, 11.02, 24.79], [0.52, 2.04, 23.07], [0.55, 11.65, 22.71], [2.2, 0.19, 22.16]], "largest_force_eV_per_A": 0.069}, "notes_on_the_results": {"warnings": ["The joined cell has rearranged, moving an atom of Sn in AuSn₄ by 1.9 Å, and another search could end elsewhere.", "In the joined cell, through much of the slab of AuSn₄, some distances between neighbours have changed by about 0.3 Å beyond any strain, so it may no longer have the structure that is named."]}, "run_times": ["structure search with the learned potential PET-MAD and D3 (146 atoms): 258 s on 16 vCPUs (AMD EPYC).", "r²SCAN+rVV10 relaxation of a slab in our DFT code, 7 runs (50 to 146 atoms): 110 to 1,448 s each on 16 vCPUs (AMD EPYC, Intel Xeon).", "r²SCAN+rVV10 single point of a slab in our DFT code, 3 runs (146 atoms): 423 to 657 s each on 60 vCPUs (Intel Xeon).", "r²SCAN+rVV10 single point of a slab in our DFT code, 4 runs (50 to 96 atoms): 104 to 157 s each on 16 vCPUs (AMD EPYC, Intel Xeon)."]}